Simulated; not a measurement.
{"formula": "AgSnF6", "space_group": "P-1", "property": "lattice thermal conductivity", "of": {"temperature_K": 600}, "method": {"name": "the phonons' Boltzmann equation with three-phonon, four-phonon and isotope scattering but none by spins, and wave-like tunnelling between branches, on forces from r²SCAN", "program": "The DFT code, phono3py 4.13 and FourPhonon 1.3, with our own scripts for the force constants", "known_error": "In our tests near 300 K, some in PBEsol, crystals that were too anharmonic for this method or had imaginary modes came out at 0.3 to 4 times the measured value."}, "notes": ["The forces are those of the antiferromagnetic state that was calculated, at 0 K. Heat that the spins carry is left out, and so is their scattering of phonons. That scattering would lower the lattice's part, above all where the spins are disordered. In our test at 300 K, MnF₂, MnO and MnTe, and NiO and Fe₂O₃ with a U, came out at 0.7 to 1.4 times their measured conductivities, but Cr₂O₃ at 3.4 times.", "An element's sites are numbered in the order in which the structure lists them.", "Wavevectors q are in the reciprocal axes of the conventional cell.", "The values leave out spin–orbit coupling.", "The remaining notes are on the crystal's structure and ground state.", "r²SCAN can choose the wrong magnetic order, or give one to a crystal that really has none."], "caution": "Some of these results are doubtful; see the notes after them.", "structure": {"cell": {"a": 5.149, "b": 5.178, "c": 5.634, "alpha": 65.56, "beta": 88.92, "gamma": 60.87}, "sites": [["Ag", "1a", 0, 0, 0], ["Sn", "1f", 0.5, 0, 0.5], ["F", "2i", 0.1235, 0.1353, 0.2654], ["F", "2i", 0.2487, 0.1652, 0.7378], ["F", "2i", 0.4368, 0.4367, 0.2791]], "relaxed_in": "r²SCAN", "starting_structure": "a measured one from the Crystallography Open Database"}, "values": {"conductivity_W_per_m_K": null}, "ground_state": {"method": "r²SCAN", "program": "dft", "energy_above_hull_meV_per_atom": 0, "magnetic_order": "antiferromagnetic"}, "notes_on_the_results": {"notes": ["The conductivity isn't settled, since at 600 K the calculated widths of its phonons are on average 12.0% of their frequencies, and we trust this perturbation theory only up to 8%. Without four-phonon scattering, whose calculated rates are unsure once they are so high, the mean width would be 7.7%. The fitted force constants give no imaginary phonon.", "The solution itself came to 1.41 W/(m K), as a mean over directions. That and the figures below may be far off, and count as no values. In our tests, crystals that were too anharmonic mostly came out at 0.4 to 0.9 times their measured conductivities, but CuI at 4 times. The force constants were fitted to the forces in 86 randomly displaced supercells, with Born charges found by perturbation theory with PBEsol+U, on the crystal as relaxed in that, with a U of 5 eV on Ag.", "By direction, the solution came to 1.53 W/(m K) along a, 1.18 along b and 1.79 along c, and its principal values are 0.90, 1.52 and 1.81. The lowest lies 9° from the normal to a and c.", "The heat capacity is 2.72 MJ/(m³ K). In displacements as large as classical thermal motion's, the cubic forces are 30% of the harmonic ones. The strongest bonds set that figure, which says little of a loosely held atom. Over all the modes, most of which carry little heat, the phonons' widths are on average 12.0% of their frequencies, and would be 7.7% without four-phonon scattering. Four-phonon collisions make 37% of the scattering of those that carry the heat.", "Half of the heat is carried by phonons below 44 cm⁻¹, and nine tenths below 302, in a spectrum that reaches 637. Half is carried by free paths of over 3.6 nm, in modes that hold 2.2% of the heat capacity. Half is carried by phonons that are faster than 2.2 km/s, and half by those that live longer than 1.6 ps. These medians follow whichever modes still carry the heat, so more scattering can raise them. Those figures are of the mean over directions. In the worst one, half of the heat is carried by modes that hold 0.73% of the heat capacity, and the carriers' velocities have a median component that way of 1.7 km/s, and their lifetimes a median of 1.7 ps. In the best, those are 1.3%, 1.9 km/s and 1.6 ps.", "By frequency, in steps of 50 cm⁻¹ from zero, the shares of the heat are 58, 22, 5, 3, 2, 1, 2, 0, 2 and 2%, with 4% above 500. By branch, counted from the lowest at each wavevector, the first 6 carry 28, 28, 19, 2, 2 and 1%, and the other 18 together 19%.", "These are the 8 modes with the largest shares of the heat on this mesh of 1,331 wavevectors, each with its number of equivalent wavevectors, its frequency, speed and lifetime, and their joint share: branch 3 at q = (0, 1/11, 1/11), ×2, 20 cm⁻¹, 3.7 km/s, 10 ps, 1.5%; branch 3 at q = (0, 0, 1/11), ×2, 22 cm⁻¹, 3.8 km/s, 11 ps, 1.5%; branch 2 at q = (0, 1/11, 1/11), ×2, 16 cm⁻¹, 3.4 km/s, 11 ps, 1.3%; branch 1 at q = (1/11, 0, 0), ×2, 15 cm⁻¹, 3.0 km/s, 11 ps, 1.1%; branch 2 at q = (0, 0, 1/11), ×2, 16 cm⁻¹, 3.1 km/s, 10 ps, 1.0%; branch 3 at q = (1/11, 0, 0), ×2, 18 cm⁻¹, 2.9 km/s, 11 ps, 1.0%; branch 3 at q = (1/11, 1/11, 0), ×2, 19 cm⁻¹, 3.0 km/s, 9.9 ps, 0.9%; branch 1 at q = (1/11, 1/11, 0), ×2, 10 cm⁻¹, 2.7 km/s, 10 ps, 0.8%. The modes nearest Γ also stand for the longer waves that the mesh misses, so their shares, and those of the lowest frequencies, depend on the mesh. The four-phonon rates are sampled at random, so the lifetime and share of a mode that is scattered mostly that way can be far off.", "It would be 45% higher without four-phonon scattering, the same with one isotope of each element, and the same by relaxation times, which treat every collision as resisting the flow. Tunnelling between modes gives 33% of it, or 0.47 W/(m K), which is left out of the shares of the heat above. Our own correction for the longest sound waves, which phono3py's mesh samples poorly, gives 6% of the conductivity. In grains of 100 nm, whose walls scatter every phonon, it is 1.33 W/(m K), or 94% as much. Of the heat in those grains, tunnelling aside, half is carried below 47 cm⁻¹ and nine tenths below 324, and the lowest three branches carry 73%. With the bulk crystal's tunnelling, the conductivity within such a grain is 1.45 W/(m K) along a, 1.13 along b and 1.68 along c. Tunnelling isn't calculated again for the mean values without four-phonon scattering, with one isotope of each element and in grains, but is held at 0.47 W/(m K).", "By the fitted force constants, the lowest optical mode at Γ is 92 cm⁻¹, with 100% of its kinetic energy on F (44% on F1 and 34% on F2); and the lowest mode of the waves that double the cell, at q = (0, 1/2, 0), is 31 cm⁻¹, moving the atoms mostly along a, with 36% of its kinetic energy on Sn, 35% on Ag and 29% on F (12% on F1 and 10% on F2). Under 40 cm⁻¹ the fit can be off by tens of cm⁻¹, and can hide a weak instability.", "At 600 K its phonons are strongly damped. Heat then also shifts their frequencies, which is left out, and can change the value by a third or more.", "A separate calculation of its harmonic spectrum, by frozen waves, found no imaginary mode at its own wavevectors.", "The remaining notes are on the crystal's structure and ground state.", "Without a U, the gap in r²SCAN of a compound with moments on an open d shell can be several times too narrow."]}, "run_times": {"this_property": ["Drawing of randomly displaced supercells: 1 s on 4 vCPUs (AMD EPYC).", "r²SCAN single point, 51 runs (spin-polarised): from 32 s (48 atoms, 2×2×2 k-mesh) to 8.9 min (80 atoms, 8 k-points) on 4 vCPUs, summing to 1.7 h.", "r²SCAN single point, 25 runs (spin-polarised): from 11 s (48 atoms, 2×2×2 k-mesh) to 40 s (80 atoms, 12 k-points) on 16 vCPUs, summing to 10 min.", "r²SCAN single point, 14 runs (spin-polarised): from 3 s (64 atoms, 2×2×2 k-mesh) to 4 s (80 atoms, 12 k-points) on one H100 GPU, summing to 50 s.", "PBEsol+U single point, 5 runs (16 atoms, spin-polarised): from 8 s (24 k-points, light settings) to 30 s (168 k-points) on 4 vCPUs (Intel Xeon 6975P-C), summing to 83 s.", "PBEsol+U search for the lowest filling of the orbitals, 2 runs (16 atoms, 12 k-points, spin-polarised, light settings): 5 to 19 s each on 4 vCPUs.", "PBEsol+U relaxation (16 atoms, 48 k-points, spin-polarised, 7 steps): 1.9 min on 4 vCPUs (AMD EPYC 7571).", "PBEsol+U single point with band energies, 2 runs (16 atoms, 168 k-points, spin-polarised): 72 s (bands at 146 k-points) and 1.8 min (bands at 75 k-points) on 4 vCPUs (Intel Xeon).", "PBEsol+U DFPT permittivity and Born charges with their ground state (16 atoms, 75 k-points, 144-point k-mesh for the field's response in a reduced basis, spin-polarised): 2.9 min on 16 vCPUs (AMD EPYC).", "phono3py and FourPhonon, phonon Boltzmann transport with three-phonon scattering and randomly sampled four-phonon processes, after a fit of force constants to given forces (8 atoms, 1,331 three-phonon q-points): 7.9 min on 16 vCPUs (Intel Xeon).", "Together these used 13 vCPU-hours and 50 s of an H100."]}}